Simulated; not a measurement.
{"formula": "Pt3Te4", "space_group": "R-3m", "property": "phonon-limited electrical resistivity", "method": {"name": "Harmonic phonons and their coupling to the electrons by linear response in r²SCAN, without spin–orbit coupling, and then the Boltzmann equation, whose result our own script scales to the converged plasma energy", "program": "dft", "known_error": "In our tests it gave 0.35 to 1.6 times the measured resistivities of 37 compounds, and typically 0.85 times."}, "notes": ["The mesh of phonons stands for a supercell 15 Å wide. The electrons' smearing of 0.4 eV, with which the phonons were calculated, can hide a weak charge-density wave. For the sums over the Fermi surface, the phonons and their coupling were interpolated onto a much denser mesh.", "The resistivity that is given without an axis is the inverse of the conductivity's mean over directions, the mean free path is a mean too, and the plasma energy a root mean square.", "The wire is a square one along the best of three directions at right angles, whose walls scatter every electron diffusely. Wires in other directions may differ: in our two tests on cubic metals, they gave up to 7% more in NiAl, and about twice as much in ReO₃.", "Spin–orbit coupling is left out, which may matter with Pt."], "structure": {"cell": {"a": 3.996, "c": 35.965}, "sites": [["Pt", "3a", 0, 0, 0], ["Pt", "6c", 0, 0, 0.1464], ["Te", "6c", 0, 0, 0.2949], ["Te", "6c", 0, 0, 0.4459]], "relaxed_in": "r²SCAN+rVV10", "starting_structure": "a measured one from the Crystallography Open Database"}, "values": {"resistivity_300K_microohm_cm": 19, "resistivity_by_axis_300K_microohm_cm": {"a": 14, "c": 49}, "resistivity_rise_300K_percent_per_K": 0.35, "resistivity_77K_microohm_cm": 3.7, "resistivity_of_8nm_wire_along_best_of_three_axes_300K_microohm_cm": 32, "current_weighted_mean_free_path_300K_nm": 12, "drude_lifetime_300K_fs": 15, "electronic_thermal_conductivity_by_wiedemann_franz_300K_W_per_m_K": 39, "plasma_energy_eV": 4.1, "plasma_energy_by_axis_eV": {"a": 4.7, "c": 2.7}, "root_mean_square_fermi_speed_1e6_m_per_s": 0.71, "states_of_both_spins_at_fermi_level_per_eV_per_atom": 0.32, "electron_phonon_coupling_lambda": null, "transport_electron_phonon_coupling": 0.27, "phonon_energy_below_which_half_of_the_transport_coupling_lies_meV": 11, "phonon_energy_below_which_half_of_the_resistivity_at_77K_lies_meV": 9.3}, "measured": ["The measured resistivity is about 26 μΩ cm, in the basal plane, at room temperature, by a four-point probe, on a single crystal (Boukhvalov et al., The Journal of Physical Chemistry Letters, 2021).", "A measured resistivity includes scattering by defects, and in a magnet by spins.", "Measured: resistivity 26 μΩ cm (trigonal layered mitrofanovite, single crystal, in the basal plane, 295 K, four-point probe)."], "ground_state": {"method": "r²SCAN+rVV10", "program": "dft", "energy_above_hull_meV_per_atom": 0, "magnetic_order": "none"}, "notes_on_the_results": {"notes": ["The values aren't for the structure given, but for the one to which it relaxes again in r²SCAN without dispersion forces, where its volume is 3.3% larger and its cell's proportions change by 2%.", "In μΩ cm, the resistivity is 1207 times the transport coupling, λ_tr, over the square of the plasma energy in eV, times 0.98 for how fully 300 K excites the phonons, and times 1.00 for the rest: the current favours the states that scatter least, and the bands change within kT of the Fermi level. The rise with temperature and the value at 77 K are by Ziman's formula, which at 77 K lay 10 to 80% above the full Boltzmann equation in our tests.", "The mean free path isn't scaled to the converged plasma energy, and its convergence with the mesh for the Fermi surface wasn't checked. With an eighth of the points on the mesh for the Fermi surface, the resistivity comes out within 1%, and the wire's differs by 3%. The full mesh's density of states is within 3% of the converged one. There were 2 runs, in which the phonons' mesh, the k-points and the Fermi surface's mesh stood for supercells of the following widths. At 15, 31 and 92 Å, the Fermi surface wasn't well resolved, and λ was 0.42. The run at 15, 31 and 123 Å gave this result. The phonons' own mesh wasn't refined. At q = (0, 0, 1.5) and q = (0.5, 0, 0.5) in the reciprocal axes of the cell that is given, where a distortion would double the primitive cell, the phonons are merely interpolated, so an instability there could be missed.", "λ comes out at 0.29, but isn't among the values, since it isn't shown to be converged with the meshes.", "The calculation of its superconductivity also tried meshes that this one didn't, and came to no settled result. Its Fermi surface has features that are too fine for the mesh."]}, "run_times": {"this_property": ["r²SCAN single point (7 atoms, 64 k-points): 6 s on 4 vCPUs (AMD EPYC).", "r²SCAN relaxation, 2 runs (7 atoms): 8 s (338 k-points, 6 steps) and 13 s (675 k-points, 5 steps) on 16 vCPUs (AMD EPYC).", "r²SCAN DFPT electron–phonon coupling with its ground state, Boltzmann resistivity and Eliashberg equations, 2 runs (7 atoms, 128 k-points, 16-point q-mesh): 74 min (8,192-point fine k- and q-mesh) and 84 min (3,456-point fine k- and q-mesh) on 60 vCPUs (Intel Xeon).", "Together these used 158 vCPU-hours."]}}